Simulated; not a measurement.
{"step": "CH3CH(CH2)NC(CH3)NCH(CH3)CH3* → CH3CH(CH3)NC(CH3)NC(CH2)CH3* + H*", "face": "CoSi(100)", "about": "Part of a network of reactions for the thermal atomic layer deposition of CoSi on itself. The slab was cut from the crystal at rev-vdW-DF2's lattice (a = 4.419 Å), and is 7.5 Å thick, with its lowest 50% of atoms held and Co and Si outermost. In rev-vdW-DF2 it had the lowest surface energy, by only 1 to 3%, of 29 endings of 6 low-index faces that aren't polar, each in its smallest cell, at chemical potentials midway between those of the film's equilibria with its two neighbouring solids. In rev-vdW-DF2's tests of this slab with Cl, CO and an adatom, a finer k-mesh than the energies' moved an energy of adsorption by up to 0.008 eV (0.5%), a wider cell (where the site was the same) by 0.005 eV (0.3%), and more held layers by 0.01 eV (0.7%), where the percentages are of those energies' mean size. The clean slab has no moment in rev-vdW-DF2, but r²SCAN+rVV10 has a magnetic state that is 20 meV an atom lower, which isn't used.", "method": "Plane-wave PAW DFT in our DFT code. rev-vdW-DF2 made the structures and vibrations, from starts that learned potentials proposed, and r²SCAN+rVV10, optB88-vdW and RPBE are single points on those structures. optB88-vdW is close kin to rev-vdW-DF2, so their agreement shows little, and RPBE has no dispersion, so it binds large fragments too weakly. A star marks what is adsorbed. Each fragment is alone in its cell on a clean face, where a film that grows is crowded and rough. Energies are electronic, with no zero-point energy unless they say so. The slab is Co64Si64, with its lowest 64 atoms held, in a cell of 1.56 nm² by 25 Å, with a dipole correction. Its k-mesh is 2×2 shifted for structures and 2×2 shifted for energies, which are extrapolated from a Gaussian smearing of 0.2 eV. Each energy had a search for lower electronic states. rev-vdW-DF2's also tested for a magnet, and the other methods have spin only where it found one. Wavenumbers are with the slab held still, so by the reduced mass the stretch of a bond to one of its atoms is too low, by up to about half where that atom is much the lighter. Reactants and products are each at their lowest found, and apart, from runs that aren't among those timed here. Atoms count as bonded within 1.22 times the sum of their covalent radii plus 0.1 Å, and hollows of different stacking aren't told apart.", "search": "The learned potential PET-MAD began 18 scans and 40 guesses with the bonds half made, and refined the lowest, which it also tried at 24 other places. Another learned potential climbed from 32 copies of the lowest tops. DFT tried 2 of the lowest paths, and a lower one may exist. Moves between sites and conformers are taken to be faster than the step. One calculator jumped between all these structures, which is the likely cause of any warning on its trajectory's energy.", "known_errors": ["Against 15 barriers of small molecules on Ru, Rh, Ir and NiAl, derived from measurements (three are those of functionals that match molecular beams, one of them RPBE), the mean absolute error was 0.41 eV (46% of the mean size) in rev-vdW-DF2, 0.50 (55%) in r²SCAN+rVV10, 0.35 (39%) in optB88-vdW and 0.16 (18%) in RPBE. On average rev-vdW-DF2 put the 7 from the gas 0.56 eV (77%) too low, the 5 splittings on the surface 0.29 eV (31%) too low and the 3 recombinations 0.28 eV (22%) too high. In rev-vdW-DF2, 29 differences between them of over 0.2 eV (0.87 on average) were 58% off, and 86% had the right sign. So rev-vdW-DF2 missed our pass mark (0.2 eV and 25%, with differences under 50% off and 85% right in sign). RPBE met it. Trends between faces are barely tested. No measured case had a halogen, a precursor or a large ligand, or was on Mo or a silicide.", "A random 162 steps were searched again on PET-MAD alone, about three times as hard and from another seed. In rev-vdW-DF2 its top was over 0.1 eV lower (about 14% of a typical barrier) in 24, and that much higher in 11. Only 10 of the lower ones were converged saddles that lead to the products, and those were at most 0.5 eV lower.", "As a test of the program alone, VASP made r²SCAN+rVV10 single points on the same structures for 1099 steps of smaller fragments without spin. Its barriers differed from our DFT code's by a mean 0.004 eV (0.6% of their mean size), and by at most 0.03."], "outcome": "The top is a saddle that was converged on DFT's forces, with a negative curvature along its mode. DFT relaxations from its two sides gave the structures before and after it. Those could stop at 0.05 eV/Å, so either may be a shelf and no true minimum.", "top_above_the_reactants_eV": {"rev-vdW-DF2": 0.79, "r²SCAN+rVV10": 0.76, "optB88-vdW": 0.89, "RPBE": 0.91, "range": "0.15 eV, 18% of their mean size (0.13 eV without RPBE)"}, "reaction_energy_eV": {"rev-vdW-DF2": -0.07, "r²SCAN+rVV10": -0.1, "optB88-vdW": -0.02, "RPBE": 0.04, "range": "0.14 eV, of values near zero (0.08 eV without RPBE)", "signs": "differ, but only by RPBE's"}, "rates": {"about": "By transition-state theory, at kT/h over the highest in free energy of the top and the two sides, with no tunnelling, diffusion or count of equivalent paths. Where two fragments meet, a constant is per site, and is to be multiplied by both coverages. The adsorbate's atoms vibrate harmonically on a rigid slab, with imaginary modes and those under 50 cm⁻¹ raised to that, which understates the entropy of what is loosely bound.", "°C": [200, 300, 400], "forward": {"rev-vdW-DF2_zero_point_change_to_the_top_eV": -0.12, "rev-vdW-DF2_prefactor_over_the_top_at_300_°C_per_s": "4.8e+12", "log10_rate_constant_per_s": {"rev-vdW-DF2": [5.5, 6.8, 7.7], "r²SCAN+rVV10": [5.7, 7.0, 7.9], "optB88-vdW": [4.4, 5.9, 7.0], "RPBE": [4.1, 5.7, 6.8], "range": [1.6, 1.3, 1.1], "range_without_RPBE": [1.3, 1.1, 0.9]}}, "backward": {"rev-vdW-DF2_zero_point_change_to_the_top_eV": 0.0, "rev-vdW-DF2_prefactor_over_the_top_at_300_°C_per_s": "4.8e+12", "log10_rate_constant_per_s": {"rev-vdW-DF2": [3.5, 5.1, 6.2], "r²SCAN+rVV10": [3.4, 5.1, 6.2], "optB88-vdW": [3.0, 4.7, 5.9], "RPBE": [3.3, 5.0, 6.1], "range": [0.5, 0.4, 0.3], "range_without_RPBE": [0.5, 0.4, 0.3]}}}, "in_rev-vdW-DF2": {"apart": {"CH3CH(CH2)NC(CH3)NCH(CH3)CH3*": "C to 1 Si; N to 1 Co; N to 1 Si", "CH3CH(CH3)NC(CH3)NC(CH2)CH3*": "C to 1 Co (×2); N to 1 Si; N to 1 Co", "H*": "H to 1 Co and 1 Si"}, "along_the_path": {"before": {"eV_against_the_top_on_the_structures_mesh": -0.02, "parting_C4–H5_Å": 1.28, "bonded": "C to 1 Co (×2); H to 1 Co; N to 1 Si; N to 1 Co"}, "top": {"eV_against_the_top_on_the_structures_mesh": 0.0, "parting_C4–H5_Å": 1.51, "bonded": "C to 1 Co (×2); H to 1 Co and 1 Si; N to 1 Si; N to 1 Co"}, "after": {"eV_against_the_top_on_the_structures_mesh": -0.02, "parting_C4–H5_Å": 1.84, "bonded": "C to 1 Co (×2); H to 1 Co and 1 Si; N to 1 Si; N to 1 Co"}}, "at_the_top": {"bonds_to_the_slab_Å": {"C1–Co(s)": [2.05], "C4–Co(s)": [2.13], "H5–Co(s)": [1.54], "H5–Si(s)": [1.87], "N10–Si(s)": [1.81], "N16–Co(s)": [1.99]}, "own_bonds_Å": {"C1–C4": 1.43, "C4–C6": 1.52, "C4–N10": 1.46, "N10–C11": 1.36, "C11–C12": 1.51, "C11–N16": 1.33, "N16–C17": 1.49, "C17–C19": 1.53, "C17–C23": 1.52}, "bader_charge_e": -0.96, "bader_charges_e": {"C1": -0.14, "C4": 0.23, "C6": 0.03, "N10": -1.4, "C11": 1.0, "C12": 0.02, "N16": -1.06, "C17": 0.34, "C19": 0.02, "C23": 0.01}, "work_function_eV": {"clean": 4.79, "with_it": 3.79}, "d_band_centre_of_the_bonded_atoms_when_clean_eV": -1.05, "largest_move_of_a_slab_atom_Å": 0.26, "wavenumbers_cm-1": "330i 57 71 81 114 119 168 169 188 208 218 232 234 249 289 318 332 396 412 455 477 500 525 546 580 699 725 757 814 843 888 892 906 925 938 968 1003 1007 1047 1052 1105 1116 1162 1187 1279 1297 1344 1347 1353 1358 1363 1364 1413 1416 1421 1424 1427 1432 1442 1444 1460 1477 1831 2919 2933 2933 2954 2974 2993 2998 3000 3008 3014 3017 3018 3019 3071 3101", "structure_Å": "C1 0.00 0.00 2.00; H2 1.09 0.09 2.02; H3 -0.55 0.83 2.45; C4 -0.57 -1.31 2.08; H5 -1.48 -1.52 0.89; C6 -1.77 -1.60 2.96; H7 -1.46 -1.76 4.00; H8 -2.48 -0.76 2.93; H9 -2.30 -2.51 2.63; N10 0.33 -2.44 1.82; C11 1.37 -2.77 2.63; C12 1.34 -2.27 4.05; H13 0.63 -1.44 4.15; H14 1.02 -3.07 4.75; H15 2.32 -1.91 4.37; N16 2.36 -3.49 2.12; C17 3.27 -4.13 3.12; H18 3.06 -3.67 4.10; C19 2.94 -5.62 3.29; H20 1.86 -5.77 3.46; H21 3.50 -6.03 4.14; H22 3.21 -6.21 2.40; C23 4.74 -3.88 2.85; H24 5.34 -4.24 3.71; H25 5.09 -4.41 1.95; H26 4.94 -2.81 2.71; Co(s) -0.68 -0.47 0.12; Si(s) -2.26 -2.06 -0.72; Si(s) 0.47 -2.75 0.04; Co(s) 2.55 -3.77 0.16"}}, "notes": ["Whatever has over nine atoms other than H is in a wider cell than the rest. Each energy is taken against its own cell's clean slab."], "run_times": ["a search for a fragment's poses with the learned potential PET-MAD (154 atoms): 1,331 s on 16 vCPUs (Intel Xeon).", "a search for a step's saddles with the learned potential PET-MAD (154 atoms): 2,985 s on 16 vCPUs (AMD EPYC).", "rev-vdW-DF2 search for a saddle and its ends in our DFT code, with the learned potential PET-MAD choosing the steps, 2 runs (154 atoms): 1,008 to 1,331 s each on 16 vCPUs (Intel Xeon).", "rev-vdW-DF2 relaxation of a slab in our DFT code (128 atoms): 64 s on 16 vCPUs (AMD EPYC).", "rev-vdW-DF2 single point on a slab in our DFT code, with a search for lower electronic states, 3 runs (128 to 154 atoms): 55 to 1,913 s each on 16 vCPUs (AMD EPYC).", "r²SCAN+rVV10 single point on a slab in our DFT code, with a search for lower electronic states, 2 runs (128 to 154 atoms): 196 to 252 s each on 16 vCPUs (AMD EPYC).", "optB88-vdW single point on a slab in our DFT code, with a search for lower electronic states, 2 runs (128 to 154 atoms): 57 to 63 s each on 16 vCPUs (AMD EPYC).", "RPBE single point on a slab in our DFT code, with a search for lower electronic states, 2 runs (128 to 154 atoms): 44 to 48 s each on 16 vCPUs (AMD EPYC).", "searches for saddles and their ends with a learned potential, and not DFT (154 atoms): 34 s on one shared H100.", "rev-vdW-DF2 force constants of an adsorbate by finite differences in our DFT code, 5 runs (154 atoms): 804 to 2,232 s each on 16 vCPUs (AMD EPYC, Intel Xeon)."]}